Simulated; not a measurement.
{"title": "On LiF(100), one Li atom takes 2 CO", "sort": "ligand addition", "process": "A model of a step in thermal atomic layer etching. Materials and reagents are varied systematically, so this pair needn't be a known or workable etch.", "surface": "LiF(100). The reacting atom is one of the top Li atoms, chosen for its low coordination. It starts with 5 F as neighbours, of which no F is terminal.", "notation": "Each energy is that of its equation's right side less the left, so it's negative where energy is released. What isn't in square brackets is a gas.", "series": [{"series": "On fluorides and fluorinated surfaces, a metal atom takes 2 CO", "what_changes": "the surface", "here": "LiF(100)"}, {"series": "On LiF(100), one Li atom takes 2 of a neutral base", "what_changes": "the ligand", "here": "CO"}, {"series": "On LiF(100), one Li atom takes one CO after another", "what_changes": "their number", "here": 2}], "method": {"slab": "The slab was cut from the crystal, at r²SCAN+rVV10's lattice, as a stoichiometric and nonpolar one whose ending the learned potential PET-MAD chose. Both its sides were relaxed in r²SCAN+rVV10 before its lowest atoms were held. For this record DFT relaxed all but the 60 held atoms of the slab's 150 (Li₇₅F₇₅), in a periodic cell of 11.58 by 11.58 Å at 118° (1.18 nm²) that is 27.5 Å high.", "dft": "Plane-wave PAW DFT in our DFT code, with a cutoff of 570 eV (around which the plane waves fade out), the Γ point alone, Gaussian smearing of 0.02 eV and a dipole correction. Each gas is one molecule in a box, at the same cutoff. Structures were converged on r²SCAN+rVV10's own forces, to 0.03 eV/Å unless a doubt says otherwise, by our optimiser, in which a learned potential only chooses the next point. Each energy is then a single point with a search for lower electronic states, magnetic ones included. The values in HSE06-D3(BJ), rev-vdW-DF2, RPBE and ωB97M-V are such single points on r²SCAN+rVV10's structures, and not those methods' own minima or saddles. RPBE has no dispersion term, so can put a state that dispersion binds, as it does a large adsorbed molecule, far too high.", "search": "Each changed surface was searched with the potential PET-MAD-S 1.6, learned from r²SCAN without spin, with D3(BJ) added, in 144 to 576 relaxations from random starts, short hot dynamics, ligands placed anew and hops of anions. Only forms in which every ligand is whole and bonded to the reacting atom, and no other metal atom has moved by over 1.6 Å, were counted. Those counts include a deeper search, from new starts and with more moves of anions, for the surface with 2 CO on its Li atom and the surface without its Li atom and 1 F. The vacancy was also searched without the limit on moves, which gained 0.1 eV at most. Molecules' shapes and spins were searched with the learned potential OrbMol-v2. DFT relaxed the lowest one or few of each, and its own lowest is given. A lower form may exist.", "crystal": "The bulk crystal is LiF in the space group Fm-3m, relaxed in r²SCAN+rVV10, with a 9×9×9 mesh of k-points."}, "known_errors": ["This sort of step hasn't been checked against measurements on surfaces.", "A search with twice the effort and another seed led DFT to a form of one of the changed surfaces over 0.1 eV lower in 11 of 46 repeated cases (by up to 1.33 eV). Those repeats were made without any deeper search. On halides, slabs with 1.5 to 2.1 times the atoms changed 12 cases' energies by 0.076 eV on average (2.1% of their mean size), and by at most 0.22. VASP, on the same structures and where it found the same total moments, changed 26 cases' energies by 0.035 eV on average (1.3% of their mean size), and by at most 0.18. A finer k-mesh changed 24 cases' energies by 0.007 eV on average (0.2% of their mean size), and by at most 0.08.", "With two or more ligands on the atom, one search alone can miss a far lower form. ", "Molecules and crystals passed our check of the changes between like cases, against measured or tabulated enthalpies, which include the vibrations that these energies lack. r²SCAN+rVV10's mean errors, with their shares of the enthalpies' mean size, were 0.17 eV (5%) for 19 sublimations of halides, 0.10 eV (9%) for 13 gaseous dimers and adducts, 0.31 eV (33%) for 9 gas reactions that each exchange two to four F for Cl (half of it from InF₃ alone) and 0.33 eV (35%) for 4 reactions that form gaseous acetylacetonates. In the first two groups its values mostly lie above the enthalpies. On r²SCAN+rVV10's structures the four shares were 4, 8, 50 and 52% in HSE06-D3(BJ); 11, 10, 39 and 46% in rev-vdW-DF2; 43, 42, 41 and 53% in RPBE; 4, 5, 35 and 24% in ωB97M-V.", "Energies are electronic ones, extrapolated to no smearing, with no zero-point, thermal or entropy terms and no spin–orbit coupling. They hold for this slab and coverage, and the slab's size wasn't varied for this case.", "These are differences between minima. No barrier was calculated, nor any decomposition of the ligands, and each gas is the one written molecule, though some would condense or form larger ones."], "values": [{"quantity": "energy to take up the last ligand", "definition": "[the surface with 1 CO on its Li atom] + CO → [the surface with 2 CO on its Li atom]", "eV": {"r²SCAN+rVV10": 1.57, "HSE06-D3(BJ)": 1.56, "rev-vdW-DF2": 1.5, "RPBE": 1.58, "ωB97M-V": 1.63}, "agreement": "The 4 methods with dispersion agree on the sign, and span 0.13 eV, or 8% of r²SCAN+rVV10's value. RPBE, without dispersion, has the same sign as r²SCAN+rVV10."}, {"quantity": "energy for the atom to leave with its ligands", "definition": "[the surface with 2 CO on its Li atom] → [the surface without its Li atom and 1 F] + LiF(CO)₂", "eV": {"r²SCAN+rVV10": 2.01, "HSE06-D3(BJ)": 2.19, "rev-vdW-DF2": 1.72, "RPBE": 1.04, "ωB97M-V": 2.04}, "agreement": "The 4 methods with dispersion agree on the sign, and span 0.47 eV, or 23% of r²SCAN+rVV10's value. RPBE, without dispersion, has the same sign as r²SCAN+rVV10."}, {"quantity": "energy for the atom to leave as its plain halide", "definition": "[the starting surface] → [the surface without its Li atom and 1 F] + LiF", "eV": {"r²SCAN+rVV10": 4.18, "HSE06-D3(BJ)": 4.22, "rev-vdW-DF2": 3.79, "RPBE": 3.25, "ωB97M-V": 4.07}, "agreement": "The 4 methods with dispersion agree on the sign, and span 0.43 eV, or 10% of r²SCAN+rVV10's value. RPBE, without dispersion, has the same sign as r²SCAN+rVV10."}, {"quantity": "energy of the whole removal from this site", "definition": "[the starting surface] + 2 CO → [the surface without its Li atom and 1 F] + LiF(CO)₂", "eV": {"r²SCAN+rVV10": 3.42, "HSE06-D3(BJ)": 3.56, "rev-vdW-DF2": 3.09, "RPBE": 2.69, "ωB97M-V": 3.53}, "agreement": "The 4 methods with dispersion agree on the sign, and span 0.47 eV, or 14% of r²SCAN+rVV10's value. RPBE, without dispersion, has the same sign as r²SCAN+rVV10."}, {"quantity": "energy of the whole removal from the bulk crystal", "definition": "[one Li atom's share of the bulk crystal] + 2 CO → LiF(CO)₂", "eV": {"r²SCAN+rVV10": 2.26, "HSE06-D3(BJ)": 2.46, "rev-vdW-DF2": 2.03, "RPBE": 1.78, "ωB97M-V": 2.39}, "agreement": "The 4 methods with dispersion agree on the sign, and span 0.43 eV, or 19% of r²SCAN+rVV10's value. RPBE, without dispersion, has the same sign as r²SCAN+rVV10."}], "notes": ["In the search for the surface with 2 CO on its Li atom, the learned potential met a form 1.92 eV below its own lowest, in which a ligand was no longer bonded to the reacting atom, and which DFT didn't calculate. That form was passed over, so the state may be metastable.", "With 2 CO, the Li atom has moved 3.7 Å from its site, and is already partly removed.", "In r²SCAN+rVV10 the last CO's uptake costs energy. Only forms that hold it on this Li atom were counted, so that state may be a forced one, whose energy includes the cost of opening the site, or a lower form was missed. The bonds that tie the atom to the surface fall from 5 to 2."], "states": {"about": "All of these are r²SCAN+rVV10's, unless a key names another method. An atom's number is its place in the cell, and a bonded neighbour is any atom within about 1.3 times the sum of the covalent radii. A slab's gap and edges are those of the whole thin slab at its k-points, surface states and underside included, so they aren't the material's own. Where a molecule has no bound empty level, its LUMO is a state of its box. The dipole is the whole cell's, and is positive where its positive end is on top. Numbers differ from state to state. Positions are those of the reacting atom, its ligands and their bonded neighbours, or of the atoms around a vacancy, with the vacuum along +z.", "each": [{"state": "the starting surface", "formula": "Li₇₅F₇₅", "bonded_neighbours_Å": {"Li52": "F110 1.95, F129 1.99, F124 1.99, F122 1.99, F123 1.99"}, "bonds_that_tie_it_to_the_surface_Å": {"Li52": [1.95, 1.99, 1.99, 1.99, 1.99]}, "bader_charges_e": {"Li52": 0.92}, "gap_eV": {"r²SCAN+rVV10": 7.77, "HSE06-D3(BJ)": 8.75}, "band_edges_from_the_vacuum_eV": {"r²SCAN+rVV10": {"highest_filled": -8.18, "lowest_empty": -0.41}, "HSE06-D3(BJ)": {"highest_filled": -9.27, "lowest_empty": -0.53}}, "dipole_e_Å": -0.02, "positions_Å": "Li52 5.80 5.79 13.93; F110 5.79 5.79 11.98; F122 6.81 7.50 13.99; F123 4.77 4.09 13.99; F124 7.50 4.77 13.99; F129 4.09 6.81 13.99"}, {"state": "the surface with 1 CO on its Li atom", "formula": "Li₇₅COF₇₅", "other_starts_relaxed_by_dft_lie_higher_by_eV": [0.0], "bonded_neighbours_Å": {"Li52": "F124 1.98, F122 1.98, F110 2.00, F129 2.02, F123 2.02, C151 2.46"}, "bonds_that_tie_it_to_the_surface_Å": {"Li52": [1.98, 1.98, 2.0, 2.02, 2.02]}, "ligands'_bonds_to_metal_atoms_Å": ["CO: C151–Li52 2.46"], "rise_from_its_starting_place_Å": 0.06, "bader_charges_e": {"Li52": 0.91, "C151": 1.2, "sum over the ligands": -0.01}, "gap_eV": {"r²SCAN+rVV10": 6.4, "HSE06-D3(BJ)": 8.06}, "dipole_e_Å": 0.02}, {"state": "the surface with 2 CO on its Li atom", "formula": "Li₇₅C₂O₂F₇₅", "other_starts_relaxed_by_dft_lie_higher_by_eV": [0.0, 0.0], "bonded_neighbours_Å": {"Li52": "F124 1.79, F127 1.80, C153 2.29, C151 2.29"}, "bonds_that_tie_it_to_the_surface_Å": {"Li52": [1.79, 1.8]}, "ligands'_bonds_to_metal_atoms_Å": ["CO: C151–Li52 2.29", "CO: C153–Li52 2.29"], "rise_from_its_starting_place_Å": 1.61, "bader_charges_e": {"Li52": 0.9, "C151": 1.17, "C153": 1.17, "sum over the ligands": -0.01}, "gap_eV": {"r²SCAN+rVV10": 4.73, "HSE06-D3(BJ)": 6.34}, "band_edges_from_the_vacuum_eV": {"r²SCAN+rVV10": {"highest_filled": -7.06, "lowest_empty": -2.32}, "HSE06-D3(BJ)": {"highest_filled": -8.17, "lowest_empty": -1.83}}, "dipole_e_Å": 0.47, "positions_Å": "Li52 7.91 3.27 15.54; F124 7.69 4.54 14.29; F127 8.20 2.00 14.30; C151 5.82 2.98 16.44; O152 4.82 2.82 16.92; C153 9.92 3.79 16.50; O154 10.92 4.07 16.93"}, {"state": "CO", "formula": "CO", "bader_charges_e": {"C1": 1.21}}, {"state": "the surface without its Li atom and 1 F", "formula": "Li₇₄F₇₄", "other_starts_relaxed_by_dft_lie_higher_by_eV": [0.29, 0.37], "bonded_neighbours_Å": {"F109": "Li59 1.89, Li22 1.92, Li50 1.93, Li53 1.93, Li51 1.97", "F123": "Li46 1.85, Li73 1.90, Li52 1.90, Li51 1.93", "F121": "Li57 1.85, Li74 1.89, Li73 1.93, Li50 1.95", "F122": "Li61 1.85, Li55 1.89, Li52 1.93, Li53 1.96", "Li59": "F92 1.85, F109 1.89, F112 1.97, F111 1.97, F113 2.01", "Li57": "F130 1.83, F121 1.85, F111 1.93, F126 1.95", "Li61": "F129 1.83, F122 1.85, F112 1.93, F127 1.94", "Li60": "F132 1.81, F127 1.90, F126 1.90, F113 1.91"}, "gap_eV": {"r²SCAN+rVV10": 7.39, "HSE06-D3(BJ)": 8.46}, "dipole_e_Å": -0.04, "positions_Å": "Li57 5.30 8.70 13.92; Li59 4.14 6.78 11.80; Li60 2.19 7.95 13.91; Li61 3.00 4.86 13.92; F109 5.76 5.81 11.91; F121 6.83 7.66 14.01; F122 4.63 3.99 14.01; F123 7.63 4.69 14.00"}, {"state": "LiF(CO)₂", "formula": "LiC₂O₂F", "bonded_neighbours_Å": {"Li1": "F2 1.63, C5 2.17, C3 2.17"}, "bader_charges_e": {"Li1": 0.91, "F2": -0.82, "C3": 1.14, "C5": 1.14}, "homo_lumo_gap_eV": {"r²SCAN+rVV10": 4.68, "HSE06-D3(BJ)": 6.0}, "positions_Å": "Li1 7.07 7.85 7.95; F2 8.52 8.51 8.32; C3 7.71 6.50 9.52; O4 8.44 6.15 10.30; C5 7.08 9.54 6.59; O6 7.55 10.46 6.14"}, {"state": "LiF", "formula": "LiF", "bonded_neighbours_Å": {"Li1": "F2 1.57"}, "bader_charges_e": {"Li1": 0.93, "F2": -0.93}}]}, "run_times": ["r²SCAN+rVV10 relaxation in our DFT code, with the learned potential PET-MAD choosing the steps, 15 runs (148 to 154 atoms): 31 to 630 s each on 16 vCPUs (AMD EPYC, Intel Xeon).", "r²SCAN+rVV10 single point in our DFT code, with a search for lower electronic states, 15 runs (148 to 154 atoms): 37 to 140 s each on 16 vCPUs (AMD EPYC, AMD EPYC 9755, Intel Xeon, Intel Xeon 6975P-C).", "search for low forms with the learned potential PET-MAD and D3(BJ), 7 runs (148 to 154 atoms): 2,036 to 4,570 s each on 16 vCPUs (AMD EPYC, Intel Xeon).", "search for low forms with the learned potential PET-MAD and D3(BJ) (150 atoms): 2,398 s on 32 vCPUs (AMD EPYC).", "rev-vdW-DF2 single point in our DFT code, with a search for lower electronic states, 5 runs (148 to 154 atoms): 28 to 66 s each on 16 vCPUs (AMD EPYC, Intel Xeon).", "RPBE single point in our DFT code, with a search for lower electronic states, 5 runs (148 to 154 atoms): 17 to 32 s each on 16 vCPUs (AMD EPYC).", "HSE06-D3(BJ) single point in our DFT code, with a search for lower electronic states, 3 runs (148 to 150 atoms): 11 to 21 s each on one H200.", "ωB97M-V single point in our DFT code, with a search for lower electronic states, 3 runs (148 to 150 atoms): 18 to 25 s each on one H200.", "HSE06-D3(BJ) single point in our DFT code, with a search for lower electronic states, 2 runs (152 to 154 atoms): 13 s each on one H100.", "ωB97M-V single point in our DFT code, with a search for lower electronic states, 2 runs (152 to 154 atoms): 20 to 21 s each on one H100.", "search for a molecule's low forms with the learned potential OrbMol-v2, 3 runs (2 to 6 atoms): 7 to 18 s each on 8 vCPUs (AMD EPYC, Intel Xeon).", "r²SCAN+rVV10 relaxation of a molecule in our DFT code, with the learned potential OrbMol-v2 choosing the steps, 3 runs (2 to 6 atoms): 11 to 30 s each on 16 vCPUs (AMD EPYC).", "r²SCAN+rVV10 single point of a molecule in our DFT code, with a search for lower electronic states, 3 runs (2 to 6 atoms): 36 to 154 s each on 8 vCPUs (AMD EPYC, Intel Xeon).", "rev-vdW-DF2 single point of a molecule in our DFT code, with a search for lower electronic states, 3 runs (2 to 6 atoms): 18 to 94 s each on 8 vCPUs (AMD EPYC, Intel Xeon).", "RPBE single point of a molecule in our DFT code, with a search for lower electronic states, 3 runs (2 to 6 atoms): 9 to 42 s each on 8 vCPUs (AMD EPYC, Intel Xeon).", "HSE06-D3(BJ) single point of a molecule in our DFT code, with a search for lower electronic states, 3 runs (2 to 6 atoms): 18 to 101 s each on 8 vCPUs (AMD EPYC, Intel Xeon).", "ωB97M-V single point of a molecule in our DFT code, with a search for lower electronic states, 3 runs (2 to 6 atoms): 49 to 331 s each on 8 vCPUs (AMD EPYC, Intel Xeon).", "r²SCAN+rVV10 single point of the bulk crystal in our DFT code, with a search for lower electronic states (2 atoms): 3 s on 16 vCPUs (AMD EPYC).", "rev-vdW-DF2 single point of the bulk crystal in our DFT code, with a search for lower electronic states (2 atoms): 4 s on 16 vCPUs (AMD EPYC).", "RPBE single point of the bulk crystal in our DFT code, with a search for lower electronic states (2 atoms): 3 s on 16 vCPUs (AMD EPYC).", "HSE06-D3(BJ) single point of the bulk crystal in our DFT code, with a search for lower electronic states (2 atoms): 16 s on 16 vCPUs (AMD EPYC).", "ωB97M-V single point of the bulk crystal in our DFT code, with a search for lower electronic states (2 atoms): 17 s on one H200."]}